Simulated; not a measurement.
{"formula": "La4IrAsTe2", "space_group": "P2/m", "property": "orbital make-up of the electronic states", "method": {"name": "r²SCAN+rVV10, with Löwdin's projections of the states", "program": "our DFT code", "known_error": "In our tests on 61 crystals, our DFT code and VASP agreed within 0.05 eV on a centre and 1 point on a share nine times in ten, but another choice of orbitals often changes a share by 10 to 60% of itself, and typically moves a centre by 0.1 eV, or by 0.3 for an early metal's d and 0.7 for a metal's p."}, "notes": ["Our DFT code projects the states on free atoms' orbitals, made orthogonal by Löwdin's method, and our own script averages over energy, so counts and shares are approximate.", "A shell's centre is the mean energy of the middle 80% of its filled states, over all its element's atoms, and its marks are the means around their 10% and 90% points. Its count includes its share of the bonds, so a formally empty shell has one too.", "Energies are from the Fermi level, and states are counted down to −12 eV, or −17 for La 5d, As 4s, As 4p, Te 5s and Te 5p. A shell may have gaps between its marks, so its centre is a mean and needn't be a level. Weight in a distant band can pull a mark far out, and the centre too.", "Densities of states are of both spins, and are converged to about 5%, except beside narrow peaks and in dips. Those at the Fermi level are averaged over about 0.1 eV, so beside a steep edge they take in its tail.", "The rest of the states lies in shells that aren't named, such as most elements' outer s, or in no orbital, as between the atoms. Most metals' empty p shells aren't projected on, so their neighbours' counts and shares take in part of that weight.", "The d shell of La is wide enough to take in part of the neighbours' states, so its weight in the filled states and at the Fermi level can be too high.", "The f shell of La is empty in the free atom, so its count is mixed in from other states, and its weight in the filled states and at the Fermi level depends much on the projection.", "These states are calculated without spin–orbit coupling, which would split Ir 5d and Te 5p."], "caution": "The crystal's structure or ground state is in some doubt; see the notes after the results.", "values": {"filled_shells": {"La 5d": {"electrons_per_atom": 2.0, "centre_eV": null, "lower_mark_eV": null, "upper_mark_eV": -0.3}, "La 4f": {"electrons_per_atom": 0.2, "centre_eV": -2.29, "lower_mark_eV": -3.7, "upper_mark_eV": -0.7}, "Ir 5d": {"electrons_per_atom": 8.0, "centre_eV": -2.69, "lower_mark_eV": -3.2, "upper_mark_eV": -2.0}, "As 4s": {"electrons_per_atom": 1.5, "centre_eV": -10.46, "lower_mark_eV": -10.5, "upper_mark_eV": -10.4}, "As 4p": {"electrons_per_atom": 3.8, "centre_eV": -2.46, "lower_mark_eV": -3.5, "upper_mark_eV": -1.9}, "Te 5s": {"electrons_per_atom": 1.6, "centre_eV": -11.63, "lower_mark_eV": -11.9, "upper_mark_eV": -11.3}, "Te 5p": {"electrons_per_atom": 4.5, "centre_eV": -3.3, "lower_mark_eV": -4.3, "upper_mark_eV": -2.1}}, "states_at_the_fermi_level_per_eV_per_atom": 0.57, "mean_states_per_eV_per_atom_in_ranges_from_the_fermi_level": {"−1.5 to 0 eV": 0.17, "−0.3 to 0 eV": 0.54, "0 to 0.3 eV": 0.68, "0 to 1.5 eV": 0.71}, "shares_at_the_fermi_level_percent": {"La 5d": 70, "La 4f": 7, "Te 5p": 4, "Ir 5d": 4, "As 4p": 2, "the rest": 13}, "states_at_the_fermi_level_per_eV_per_atom_of_its_element": {"La 5d": 0.81, "La 4f": 0.074, "Ir 5d": 0.16, "As 4s": 0.002, "As 4p": 0.094, "Te 5s": 0.009, "Te 5p": 0.081}}, "structure": {"cell": {"a": 7.602, "b": 4.371, "c": 7.868, "beta": 107.37}, "sites": [["La", "2m", 0.239, 0, 0.7905], ["La", "2n", 0.2372, 0.5, 0.22], ["Ir", "1a", 0, 0, 0], ["As", "1e", 0.5, 0.5, 0], ["Te", "1f", 0, 0.5, 0.5], ["Te", "1g", 0.5, 0, 0.5]], "relaxed_in": "r²SCAN+rVV10", "starting_structure": "a calculated one from the Alexandria database"}, "ground_state": {"method": "r²SCAN+rVV10", "program": "our DFT code", "energy_above_hull_meV_per_atom": 34, "magnetic_order": "ferromagnetic", "kind_of_order_is_decided_in_this_method": false}, "notes_on_the_results": {"notes": ["Part of La 5d lies far down, among the s bands, which pull its lower mark down to −6.7 eV, and can pull its centre too, which comes out at −2.82 eV, so neither is given as a value.", "Within 1.5 eV of the Fermi level the density of states, per eV and atom and averaged over about 0.1 eV, is highest (1.22) at the upper end of that range. Unaveraged, it is under 0.002, as in a gap or a very light band, from about −1.57 to −0.87 eV.", "The remaining notes are on the crystal's structure and ground state.", "The magnetic order is undecided, since the lowest states are too close to rank with confidence. DFT often gives a metal weak moments that the real one lacks, so this one's may not be real."]}, "run_times": {"this_property": ["Our DFT code, r²SCAN+rVV10 single point with density of states, 2 runs (8 atoms, 1,215-point k-mesh for the density of states, spin-polarised): 1.7 min (200 k-points) and 2.5 min (672 k-points) on 16 vCPUs (AMD EPYC)."]}}